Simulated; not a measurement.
{"formula": "YS2", "space_group": "P2_1/c", "property": "electronic permittivity and Born charges", "method": {"name": "HSE06 perturbation theory, with the ions held, on the structure from r²SCAN", "program": "dft", "known_error": "In our tests of HSE06 on 19 crystals without moments, the electronic permittivity was typically 2% from the measured one, and at worst 35% too low."}, "notes": ["The indices and the reflectance, at normal incidence, hold well below the gap and above the vibrations, and the polarisability is by Clausius and Mossotti's relation. A single permittivity is a mean over directions, and the single index and the reflectance follow from the mean electronic permittivity. The principal indices are listed lowest first, and the birefringence is their spread.", "Tensors have x along a and y in the plane of a and b, and a Born tensor is that of the atom at its site's listed position, with a row for each direction of the field. An element's sites are numbered in the structure's order.", "The structure's stability wasn't tested in HSE06."], "caution": "Some of these results are doubtful; see the notes after them.", "structure": {"cell": {"a": 7.896, "b": 3.908, "c": 7.86, "beta": 90.22}, "sites": [["Y", "4e", 0.2245, 0.2118, 0.371], ["S", "4e", 0.1312, 0.7377, 0.1259], ["S", "4e", 0.4964, 0.6602, 0.3894]], "relaxed_in": "r²SCAN", "starting_structure": "a calculated one from the Alexandria database"}, "values": {"electronic_permittivity": 7.92, "refractive_index": 2.81, "principal_refractive_indices": [2.62, 2.786, 3.024], "birefringence": 0.405, "reflectance_below_the_gap": 0.226, "electronic_polarisability_Å3_per_formula_unit": 10.1, "electronic_permittivity_tensor": [[6.87, 0, 0.07], [0, 7.76, 0], [0.07, 0, 9.14]], "born_charges_e": [{"site": "Y", "mean": 3.97, "tensor": [[4.14, 0.29, 0.13], [0.11, 3.87, 0.31], [0.12, 0.02, 3.9]]}, {"site": "S1", "mean": -2.55, "tensor": [[-2.16, -0.04, -0.01], [0.09, -2.7, -0.09], [-0.04, -0.18, -2.79]]}, {"site": "S2", "mean": -1.42, "tensor": [[-1.98, -0.29, -0.12], [-0.24, -1.17, -0.99], [-0.08, -1.25, -1.11]]}]}, "ground_state": {"method": "r²SCAN", "program": "dft", "energy_above_hull_meV_per_atom": 17, "magnetic_order": "none"}, "notes_on_the_results": {"notes": ["Where the gap without exact exchange is narrow or closed, as it is here, HSE06's electronic permittivity can be far off.", "The remaining notes are on the crystal's structure and ground state.", "Another structure of this formula, one from OQMD in space group C2/m, lies 14 meV per atom below the crystal.", "At its size, the gap in r²SCAN is typically 20 to 40% too narrow, by our tests, and can be under half the real one."]}, "run_times": {"this_property": ["HSE06 single point (12 atoms, 36 k-points): 16 s on 16 vCPUs (Intel Xeon).", "HSE06 DFPT permittivity and Born charges with their ground state (12 atoms, 36 k-points, 480-point k-mesh for the field's response in a reduced basis, 1,120-point k-mesh for the sum of the electric susceptibility, 12-point k-mesh for the exact exchange in that response): 31 min on 32 vCPUs (Intel Xeon).", "Together these used 17 vCPU-hours."]}}